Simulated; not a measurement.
{"formula": "Y6As3TeS2", "space_group": "C2/m", "property": "orbital make-up of the electronic states", "method": {"name": "r²SCAN, with Löwdin's projections of the states", "program": "our DFT code", "known_error": "In our tests on 61 crystals, our DFT code and VASP agreed within 0.05 eV on a centre and 1 point on a share nine times in ten, but another choice of orbitals often changes a share by 10 to 60% of itself, and typically moves a centre by 0.1 eV, or by 0.3 for an early metal's d and 0.7 for a metal's p."}, "notes": ["Our DFT code projects the states on free atoms' orbitals, made orthogonal by Löwdin's method, and our own script averages over energy, so counts and shares are approximate.", "A shell's centre is the mean energy of the middle 80% of its filled states, over all its element's atoms, and its marks are the means around their 10% and 90% points. Its count includes its share of the bonds, so a formally empty shell has one too.", "Energies are from the Fermi level, and states are counted down to −17 eV. A shell may have gaps between its marks, so its centre is a mean and needn't be a level. Weight in a distant band can pull a mark far out, and the centre too.", "Densities of states are of both spins, and are converged to about 5%, except beside narrow peaks and in dips. Those at the Fermi level are averaged over about 0.1 eV, so beside a steep edge they take in its tail.", "The rest of the states lies in shells that aren't named, such as most elements' outer s, or in no orbital, as between the atoms. Most metals' empty p shells aren't projected on, so their neighbours' counts and shares take in part of that weight.", "The d shell of Y is wide enough to take in part of the neighbours' states, so its weight in the filled states and at the Fermi level can be too high.", "These states are calculated without spin–orbit coupling, which would split Te 5p."], "structure": {"cell": {"a": 17.846, "b": 4.091, "c": 8.218, "beta": 103.29}, "sites": [["Y", "4i", 0.1671, 0, 0.0845], ["Y", "4i", 0.1752, 0, 0.5874], ["Y", "4i", 0.4983, 0, 0.2283], ["As", "2a", 0, 0, 0], ["As", "4i", 0.3361, 0, 0.6681], ["Te", "2c", 0, 0, 0.5], ["S", "4i", 0.3313, 0, 0.1642]], "relaxed_in": "r²SCAN", "starting_structure": "a calculated one from the Alexandria database"}, "values": {"filled_shells": {"Y 4d": {"electrons_per_atom": 2.1, "centre_eV": null, "lower_mark_eV": null, "upper_mark_eV": -0.5}, "As 4s": {"electrons_per_atom": 1.5, "centre_eV": -11.46, "lower_mark_eV": -11.7, "upper_mark_eV": -11.0}, "As 4p": {"electrons_per_atom": 3.9, "centre_eV": -3.34, "lower_mark_eV": -4.7, "upper_mark_eV": -2.5}, "Te 5s": {"electrons_per_atom": 1.6, "centre_eV": -12.87, "lower_mark_eV": -13.1, "upper_mark_eV": -12.1}, "Te 5p": {"electrons_per_atom": 4.5, "centre_eV": -4.45, "lower_mark_eV": -5.7, "upper_mark_eV": -2.8}, "S 3p": {"electrons_per_atom": 4.8, "centre_eV": -5.16, "lower_mark_eV": -5.9, "upper_mark_eV": -3.9}}, "states_at_the_fermi_level_per_eV_per_atom": 0.33, "mean_states_per_eV_per_atom_in_ranges_from_the_fermi_level": {"−1.5 to 0 eV": 0.17, "−0.3 to 0 eV": 0.29, "0 to 0.3 eV": 0.35, "0 to 1.5 eV": 0.53}, "shares_at_the_fermi_level_percent": {"Y 4d": 83, "As 4p": 6, "S 3p": 3, "Te 5p": 2, "the rest": 6}, "states_at_the_fermi_level_per_eV_per_atom_of_its_element": {"Y 4d": 0.55, "As 4s": 0.004, "As 4p": 0.073, "Te 5s": 0.004, "Te 5p": 0.09, "S 3p": 0.064}}, "ground_state": {"method": "r²SCAN", "program": "our DFT code", "energy_above_hull_meV_per_atom": 38, "magnetic_order": "none"}, "notes_on_the_results": {"notes": ["Part of Y 4d lies far down, among the s bands, which pull its lower mark down to −9.9 eV, and can pull its centre too, which comes out at −3.77 eV, so neither is given as a value.", "Within 1.5 eV of the Fermi level the density of states, per eV and atom and averaged over about 0.1 eV, is highest (0.80) at the upper end of that range. Within 1.5 eV of the Fermi level it is lowest (0.016) at the lower end of that range."]}, "run_times": {"this_property": ["Our DFT code, r²SCAN single point with density of states (12 atoms, 405 k-points, 2,601-point k-mesh for the density of states): 2.1 min on 16 vCPUs (Intel Xeon)."]}}